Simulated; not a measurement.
{"formula": "Ca6Rh2Au", "space_group": "Immm", "property": "plasma frequency and Fermi velocity", "method": {"name": "r²SCAN", "program": "The DFT code and BoltzTraP2 26.3.1", "known_error": "In our tests on 28 metals, its plasma frequencies missed the measured ones by 13% in the median and were mostly too high, most of all in the magnets Fe and FeSn, at 1.7 and 2.6 times the measured."}, "notes": ["BoltzTraP2 interpolated the bands from 1331 irreducible k-points. The sums over the Fermi surface are at 300 K, without spin–orbit coupling. The plasma frequency is Drude's, unscreened. All electrons are taken to have one mean free path λ, which isn't calculated. Correlations that make electrons heavier are left out.", "These are the figures of the magnetic order that is given, and can change much with that order."], "caution": "The crystal's structure or ground state is in some doubt; see the notes after the results.", "structure": {"cell": {"a": 9.568, "b": 9.569, "c": 10.673}, "sites": [["Ca", "8l", 0, 0.3058, 0.2453], ["Ca", "8m", 0.1764, 0, 0.1596], ["Ca", "8n", 0.2848, 0.3231, 0], ["Rh", "4g", 0, 0.1914, 0], ["Rh", "4i", 0, 0, 0.3759], ["Au", "2b", 0, 0.5, 0.5], ["Au", "2d", 0.5, 0, 0.5]], "relaxed_in": "r²SCAN", "starting_structure": "a calculated one from the Alexandria database"}, "values": {"plasma_frequency_eV": 2.36, "rms_fermi_velocity_1e5_m_per_s": 3.47, "resistivity_times_mean_free_path_1e-16_ohm_m2": 32.8, "lowest_plasma_frequency_eV": 2.12, "highest_plasma_frequency_eV": 2.53, "resistivity_times_mean_free_path_along_best_axis_1e-16_ohm_m2": 29.4, "resistivity_times_mean_free_path_along_worst_axis_1e-16_ohm_m2": 37.8, "spin_polarisation_of_current_percent": 13}, "ground_state": {"method": "r²SCAN", "program": "dft", "energy_above_hull_meV_per_atom": 45, "magnetic_order": "ferromagnetic"}, "notes_on_the_results": {"notes": ["The plasma frequency is 2.53 eV along c, 2.41 along a and 2.12 along b, with a root mean square of 2.36.", "The resistivity times λ is 29.4 × 10⁻¹⁶ Ω m² along c, 32.1 along a and 37.8 along b, with a harmonic mean of 32.8.", "The mean plasma frequency is 1.77 eV for the majority spin and 1.56 eV for the minority spin, which add in squares. In these sums the two spins have 0.28 and 0.20 states per eV and atom, with root-mean-square velocities of 3.44 and 3.51 × 10⁵ m/s. With one relaxation time, the current's spin polarisation is 13%, in favour of the majority spin.", "The remaining notes are on the crystal's structure and ground state.", "DFT often gives a metal weak moments that the real one lacks, so this one's may not be real."]}, "run_times": {"this_property": ["r²SCAN single point with band energies, 12 runs (18 atoms, 192 k-points, spin-polarised): from 68 s (bands at 38 k-points) to 2.8 min (bands at 444 k-points) on 16 vCPUs, summing to 24 min.", "BoltzTraP2, band interpolation and Boltzmann transport, 5 runs (18 atoms): from 3 s (14 bands, 38 irreducible k-points) to 12 s (17 bands, 1,331 irreducible k-points) on 4 vCPUs (AMD EPYC), summing to 25 s.", "Together these used 6.4 vCPU-hours."]}}